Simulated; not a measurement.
{"formula": "YZnAsO", "space_group": "P4/nmm", "property": "point defect", "of": {"defect": "Y on Zn's site"}, "method": {"name": "r²SCAN supercell at one k-point, searched from several starting structures in PBEsol, corrected for its size, and set against HSE06's band edges", "program": "VASP 6.6.1, with our DFT code for the band edges and the permittivity, and pydefect 0.10.1 for the correction", "known_error": "This sort of defect wasn't checked systematically, but donors' levels deeper than 0.1 eV were 0.4 eV from measured ones on average, and anion vacancies' 0.6 eV; formation energies were 0.5 eV off for Schottky and Frenkel pairs, nearly all in halides, and a like calculation of neutral oxygen vacancies was 0.8 eV off."}, "notes": ["Charges from +1 to −3 were calculated, in a supercell of 64 atoms whose images lie 11.1 Å apart. There, at one mean-value k-point, away from Γ, VASP relaxed 22 defect structures with PBEsol, and then, with r²SCAN, the best at each charge that the defect held. A relaxation stops, often at its first step in the second functional, once it is predicted to gain under 4 meV more in the first or 8 meV in the second, and that gain is counted. One that runs out of steps may have up to 50 meV left. The size correction (after Kumagai and Oba) uses a static permittivity of 18 to 29 by axis.", "Aligned by the mean electrostatic potential, HSE06's valence-band top lies 0.22 eV below r²SCAN's, and its conduction-band bottom 0.03 eV below r²SCAN's, whose gap is 1.60 eV with the supercell's settings. Unless it is said below, a deep level stays put while those edges move, so its depth changes by that edge's shift.", "O₂ is taken as no richer than at 1000 K and 1 bar, and all else is at 0 K.", "The remaining notes are on the crystal's structure and ground state.", "The gap in r²SCAN is typically 20 to 30% too narrow, by our tests."], "caution": "Some of these results are doubtful; see the notes after them.", "values": {"host_band_gap_eV": 1.79, "stable_charges": [1, -1, -2, -3], "transition_levels": [{"charges": "+1/-1", "above_valence_band_eV": 1.18, "below_conduction_band_eV": 0.61}, {"charges": "-1/-2", "above_valence_band_eV": 1.6, "below_conduction_band_eV": 0.2}, {"charges": "-2/-3", "above_valence_band_eV": 1.66, "below_conduction_band_eV": 0.14}], "formation_energy_with_fermi_level_at_valence_band_top_eV": {"+1": 1.71, "0": 3.04, "-1": 4.07, "-2": 5.67, "-3": 7.33}, "formation_energy_with_fermi_level_in_mid_gap_eV": 2.61, "growth_for_these_energies": {"favours_the_defect": "most", "chemical_potentials_from_elements_at_0_K_eV": {"Y": -2.91, "Zn": 0.0}, "in_equilibrium_with": ["elemental Zn", "solid Y₂O₃ from the Materials Project", "solid YAs from the Materials Project"]}, "opposite_growth": {"chemical_potentials_from_elements_at_0_K_eV": {"Y": -3.75, "Zn": -0.22}, "in_equilibrium_with": ["solid Y₂O₃ from the Materials Project", "solid Zn₃As₂ from the Materials Project", "solid ZnAs₂ from the Materials Project"], "adds_to_formation_energy_eV": 0.62}, "unpaired_electrons": {"+1": 0, "-1": 0, "-2": 1, "-3": 0}, "capture_of_a_carrier": {"charge_before": -1, "captures": "hole", "zero_phonon_line_eV": 1.03, "relaxation_energy_eV": 0.47, "mean_phonon_energy_meV": 21, "huang_rhys_factor": null, "classical_barrier_to_nonradiative_capture_eV": 0.17, "emission_peak_if_radiative_eV": 0.57, "emission_width_at_300_K_eV": 0.38}}, "structure": {"origin_choice": 2, "cell": {"a": 3.938, "c": 8.88}, "sites": [["Y", "2c", 0.25, 0.25, 0.3783], ["Zn", "2a", 0.75, 0.25, 0], ["As", "2c", 0.25, 0.25, 0.8197], ["O", "2b", 0.75, 0.25, 0.5]], "relaxed_in": "r²SCAN", "starting_structure": "a calculated one from the Materials Project"}, "ground_state": {"method": "r²SCAN", "program": "our DFT code", "energy_above_hull_meV_per_atom": 0, "magnetic_order": "none"}, "notes_on_the_results": {"notes": ["The level (+1/−1) takes more than one electron at once (negative U), and there the charge 0 lies 0.15 eV higher.", "At a charge of +1, it has 4 As at 2.65 to 2.68 Å and 4 Zn at 2.93 Å, where Zn had 4 As at 2.54 Å and 4 Zn at 2.78 Å. At a charge of −1, it has 4 As at 2.66 to 2.79 Å and 5 Zn at 2.79 to 3.11 Å, where Zn had 4 As at 2.54 Å and 4 Zn at 2.78 Å, and lies 0.3 Å off the site, and 2 Zn atoms have moved 0.7 to 0.8 Å off their sites. At a charge of −2, with one unpaired electron and 35% of the atoms' spin on one Y, it has 4 As at 2.69 to 2.86 Å and 5 Zn at 2.81 to 3.03 Å, where Zn had 4 As at 2.54 Å and 4 Zn at 2.78 Å, and lies 0.3 Å off the site, and 2 Zn atoms have moved 0.8 to 1.0 Å off their sites. At a charge of −3, it has 4 As at 2.68 to 2.85 Å and 5 Zn at 2.84 to 3.02 Å, where Zn had 4 As at 2.54 Å and 4 Zn at 2.78 Å, and lies 0.3 Å off the site, and one Zn atom has moved 0.8 Å towards the defect's site.", "At a charge of −1 the defect can capture a hole from the valence-band top, which frees 1.03 eV. The atoms then move, by 11.6 amu^½ Å in mass-weighted distance, and give 0.47 eV to phonons, so the emission peaks at 0.57 eV. Of that relaxation, 0.13 eV is the correction for the cell's size, mostly for the ions' polarisation beyond it. The motion and its forces are only those within the cell. By the forces that set off that motion, the phonons' mean energy is 21 meV, and so the Huang–Rhys factor is 22. That makes the band 0.23 eV wide at half its height in the cold, and 0.38 eV at 300 K. The two states' parabolas cross 0.17 eV up, which is the classical barrier to capture without light. Any error in HSE06's gap passes into these energies. This capture is at the level (0/−1), 1.03 eV above the valence-band top and 0.76 eV below the conduction-band bottom. That isn't among the levels above, since the state at a charge of 0 misses being stable by 0.15 eV where it comes nearest. In that state, with one unpaired electron and 46% of the atoms' spin on one Y and one Zn, it has 4 As at 2.67 to 2.75 Å and 4 Zn at 2.83 to 2.97 Å, where Zn had 4 As at 2.54 Å and 4 Zn at 2.78 Å. Stiff modes rule the phonons' mean energy, and far softer ones the atoms' motion, so that Huang–Rhys factor can't be trusted. In our tests in GaN, this method's emission peaks were 0.15 to 0.9 eV too low.", "That near the conduction-band bottom, and at so high a charge, (−1/−2) and (−2/−3) may not lie in the gap at all, given the error of the correction for the cell's size.", "The charge −2 is stable by only 0.03 eV, which is within this method's error, so it may not be stable at all. This Y has its usual valence at a charge of +1, so at −1, −2 and −3 the last electrons may be trapped on the host's atoms beside it. Only the nearest neighbours are listed, so longer bonds may be left out. Where Y has a partly filled d shell, its levels are less sure, since r²SCAN misplaces such a shell."]}, "run_times": {"this_property": ["Our DFT code, r²SCAN single point (8 atoms, 64 k-points): 6 s on 4 vCPUs (AMD EPYC).", "Our DFT code, HSE06 single point with band energies (8 atoms, 64 k-points, bands at 1 k-point): 26 s on 16 vCPUs (AMD EPYC).", "Our DFT code, r²SCAN single point with band energies (8 atoms, 128 k-points, bands at 4 k-points): 5 s on 4 vCPUs (AMD EPYC).", "Our DFT code, r²SCAN DFPT Γ-point phonons, permittivity and Born charges with their ground state (8 atoms, 100 k-points, 500-point k-mesh for the density and further k-points of its own for the field's response): 59 s on 16 vCPUs (AMD EPYC).", "pydefect, finite-size charge corrections, 26 runs: 2 to 4 s each on 4 vCPUs, summing to 63 s.", "Its runs, timed or not, include those on the perfect crystal, and any on an element, but not those behind its hull of competing phases."]}}